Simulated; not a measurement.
{"formula": "PdTeSe3", "space_group": "P-1", "property": "relaxed structure and formation energy", "method": {"name": "r²SCAN+rVV10", "program": "dft"}, "notes": ["The values with spin–orbit coupling rest on a further run, with no atom moved. All the others leave it out.", "The hull is built from a list of measured and predicted phases of these elements, in the same method. Most of those were relaxed by a learned potential and then loosely by DFT, which in a few left the potential's cell as it was.", "In our tests the cohesive energies of 22 transition metals missed by 0.4 eV per atom on average, and a compound carries its elements' errors in proportion.", "A label such as Pd1 counts that element's sites, in the structure's order.", "The formation energy is relative to fcc Pd (ferromagnetic in r²SCAN+rVV10, unlike the real metal; the moments lower that metal by about 10 meV per Pd atom), trigonal Te and trigonal Se.", "Our list of phases has no other structure of this formula, so none was compared.", "Without spin–orbit coupling, a narrow gap in r²SCAN+rVV10 of a compound of Sb, Te, Hg or Tl can be too wide as well as too narrow."], "caution": "Some of these results are doubtful; see the notes after them.", "structure": {"cell": {"a": 5.864, "b": 6.692, "c": 6.877, "alpha": 90.09, "beta": 85.24, "gamma": 86.63}, "sites": [["Pd", "1a", 0, 0, 0], ["Pd", "1b", 0, 0, 0.5], ["Te", "2i", 0.2071, 0.4749, 0.2357], ["Se", "2i", 0.1191, 0.2409, 0.7334], ["Se", "2i", 0.1341, 0.7525, 0.7347], ["Se", "2i", 0.3771, 0.0056, 0.146]], "relaxed_in": "r²SCAN+rVV10", "before_relaxation": {"source": "a calculated one from the Alexandria database", "space_group": "P-1", "cell": {"a": 6.094, "b": 6.773, "c": 7.098, "alpha": 89.92, "beta": 84.95, "gamma": 83.45}, "sites": [["Pd", "1a", 0, 0, 0], ["Pd", "1b", 0, 0, 0.5], ["Te", "2i", 0.2035, 0.4561, 0.2322], ["Se", "2i", 0.1067, 0.2343, 0.7322], ["Se", "2i", 0.1292, 0.752, 0.7352], ["Se", "2i", 0.3715, 0.0031, 0.1384]]}}, "values": {"formation_energy_eV_per_atom": -0.135, "energy_above_hull_meV_per_atom": 69, "cohesive_energy_eV_per_atom": 3.15, "band_gap_eV": 0.15, "gap_is_direct": false, "least_direct_gap_eV": 0.22, "density_g_per_cm3": 5.83, "volume_Å3_per_atom": 26.84, "magnetic_order": "none", "formation_energy_with_spin_orbit_eV_per_atom": -0.135, "band_gap_with_spin_orbit_eV": 0.16, "least_direct_gap_with_spin_orbit_eV": 0.22, "dimensions_of_bonding": 3, "is_polar": false, "nearest_neighbours_Å": {"Se–Se": 2.37, "Pd–Se": 2.44, "Te–Se": 2.58}, "neighbours": {"Pd1": "6 Se (4 at 2.51 and 2 at 2.53 Å) [PdSe₆ octahedron, angles 81 to 99°]", "Pd2": "6 Se (2 at 2.44, 2 at 2.46 and 2 at 3.15 Å) [PdSe₄ square, angles 84 to 96°]", "Te": "2 Se at 2.58 and 2.61 Å (83° apart)", "Se1": "2 Pd at 2.44 and 2.53 Å and 1 Te at 2.61 Å", "Se2": "2 Pd at 2.46 and 2.51 Å and 1 Te at 2.58 Å", "Se3": "1 Se at 2.37 Å and 2 Pd at 2.51 and 3.15 Å"}, "shortest_distances_of_other_pairs_Å": {"Pd–Pd": 3.44}, "lowest_mixture_of_other_formulas": [{"formula": "PdTeSe", "space_group": "P3m1", "share_of_atoms": 0.6, "formation_energy_eV_per_atom": -0.34, "structure_is_from": "the Materials Project"}, {"formula": "Se", "share_of_atoms": 0.4}], "energy_above_that_mixture_meV_per_atom": 69}, "notes_on_the_results": {"notes": ["DFT reaches this structure both by itself and after a learned potential has taken the relaxation's first steps. No distortion of lower symmetry was looked for, except any that an order of spins or orbitals brings, so the crystal may be unstable against one.", "With a gap as narrow as this crystal's, r²SCAN+rVV10 can put the wrong valley lowest, as it does in Ge.", "Through its 6 Se, each Pd shares faces with 2 Pd. That count leaves out Te.", "No moments survive from a start with parallel spins.", "The band gap is indirect, from a point near k = (0.03, 0.49, 0.1) to the zone-boundary point k = (0.5, 0, 0.5). The least direct gap lies at the zone-boundary point k = (0.5, 0, 0.5). Here k is in the reciprocal axes of the conventional cell.", "Spin–orbit coupling changes the gap by at most a third, and on average narrows the direct gaps by under a third of the least one, so the bands are taken not to be inverted by it."], "on_the_method": {"known_error": "On compounds with a large volume per atom in our tests, it missed measured formation enthalpies by 0.06 eV per atom and volumes by 1.7% on average. Its competing phases and elements may have used any of our builds. Put on one zero, their energies agreed within 0.13 meV per atom in nine of ten, but about one magnetic run in fifty ended in another state."}}, "run_times": {"relaxation_and_ground_state": ["The learned potential PET-MAD, first guess at the structure, which DFT may not use (10 atoms): 11 s on 4 vCPUs (AMD EPYC).", "r²SCAN+rVV10 single point, 5 runs (10 atoms): from 9 s (36 k-points, spin-polarised) to 18 s (192 k-points) on 16 vCPUs (AMD EPYC), summing to 60 s.", "r²SCAN+rVV10 single point (10 atoms, 48 k-points): 13 s on 4 vCPUs (AMD EPYC).", "r²SCAN+rVV10 relaxation, 3 runs (10 atoms): from 12 s (72 k-points, 4 steps) to 18 s (64 k-points, 8 steps) on 16 vCPUs (AMD EPYC), summing to 45 s.", "r²SCAN+rVV10 single point with band energies, 3 runs (10 atoms, 90 k-points): from 11 s (bands at 45 k-points) to 12 s (bands at 53 k-points) on 16 vCPUs (AMD EPYC), summing to 35 s.", "r²SCAN+rVV10+SOC single point with band energies, 2 runs (10 atoms, 48 k-points): 15 s (with a search for the band edges over many further k-points) and 19 s (bands at 12 k-points) on 16 vCPUs (AMD EPYC).", "Together these used 48 vCPU-minutes."]}}